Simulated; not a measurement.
{"formula": "Ba2ZnSe3", "space_group": "Pnma", "property": "electronic permittivity and Born charges", "method": {"name": "HSE06 perturbation theory, with the ions held, on the structure from r²SCAN+rVV10", "program": "dft", "known_error": "In our tests of HSE06 on 19 crystals without moments, the electronic permittivity was typically 2% from the measured one, and at worst 35% too low."}, "notes": ["Those differ slightly, which adds to the error of any difference between the runs, and can by itself fail a check.", "The indices and the reflectance, at normal incidence, hold well below the gap and above the vibrations, and the polarisability is by Clausius and Mossotti's relation. A single permittivity is a mean over directions, and the single index and the reflectance follow from the mean electronic permittivity. The principal indices are listed lowest first, and the birefringence is their spread.", "Tensors have x along a and y in the plane of a and b, and a Born tensor is that of the atom at its site's listed position, with a row for each direction of the field. An element's sites are numbered in the structure's order.", "The structure's stability wasn't tested in HSE06.", "The remaining notes are on the crystal's structure and ground state.", "The gap in r²SCAN+rVV10 is typically 20 to 30% too narrow, by our tests."], "caution": "Some of these results are doubtful; see the notes after them.", "structure": {"cell": {"a": 9.105, "b": 4.402, "c": 17.648}, "sites": [["Ba", "4c", 0.0816, 0.25, 0.2121], ["Ba", "4c", 0.2505, 0.25, 0.9562], ["Zn", "4c", 0.1372, 0.25, 0.6355], ["Se", "4c", 0.1823, 0.25, 0.7731], ["Se", "4c", 0.375, 0.25, 0.5708], ["Se", "4c", 0.4934, 0.25, 0.1017]], "relaxed_in": "r²SCAN+rVV10", "starting_structure": "a calculated one from the Materials Project"}, "values": {"electronic_permittivity": 5.45, "refractive_index": 2.34, "principal_refractive_indices": [2.312, 2.326, 2.367], "birefringence": 0.056, "reflectance_below_the_gap": 0.16, "electronic_polarisability_Å3_per_formula_unit": 25.2, "electronic_permittivity_tensor": [[5.34, 0, 0], [0, 5.6, 0], [0, 0, 5.41]], "born_charges_e": [{"site": "Ba1", "mean": 2.53, "tensor": [[2.55, 0, -0.44], [0, 2.83, 0], [-0.55, 0, 2.21]]}, {"site": "Ba2", "mean": 2.75, "tensor": [[2.8, 0, -0.06], [0, 2.33, 0], [-0.09, 0, 3.13]]}, {"site": "Zn", "mean": 1.97, "tensor": [[1.63, 0, -0.1], [0, 2.46, 0], [-0.09, 0, 1.81]]}, {"site": "Se1", "mean": -2.41, "tensor": [[-2.26, 0, 0.05], [0, -2.23, 0], [-0.05, 0, -2.73]]}, {"site": "Se2", "mean": -2.38, "tensor": [[-2.57, 0, 0.07], [0, -2.16, 0], [0.08, 0, -2.42]]}, {"site": "Se3", "mean": -2.46, "tensor": [[-2.16, 0, 0.13], [0, -3.22, 0], [0.11, 0, -1.99]]}]}, "ground_state": {"method": "r²SCAN+rVV10", "program": "dft", "energy_above_hull_meV_per_atom": 0, "magnetic_order": "none"}, "notes_on_the_results": {"notes": ["The field's k-mesh was a little too coarse. So HSE06's response is corrected by two thirds of the change that r²SCAN shows from that mesh to a converged one, since HSE06's electronic permittivity changed by about that share in our tests. Uncorrected, the mean electronic permittivity is 5.36."]}, "run_times": {"this_property": ["HSE06 single point (24 atoms, 8 k-points): 42 s on 16 vCPUs (AMD EPYC).", "HSE06 DFPT permittivity and Born charges with their ground state (24 atoms, 8 k-points): 28 min on 32 vCPUs (AMD EPYC).", "r²SCAN DFPT permittivity and Born charges with their ground state (24 atoms, 8 k-points): 3.9 min on 16 vCPUs (AMD EPYC).", "r²SCAN DFPT permittivity and Born charges with their ground state (24 atoms, 30 k-points, further k-points of its own for the field's response): 2.9 min on 16 vCPUs (AMD EPYC).", "Together these used 17 vCPU-hours."]}}